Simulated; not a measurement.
{"what": "Modifying a surface, as before an etch: added H, on bare InP(110)", "coverage": "24 H atoms in the cell, which is 16.3 per nm², or 4 for each (1×1) cell of the unreconstructed face", "series": "The coverage changes, through 2, 4, 6, 8, 12, 16, 18 and 24 in the cell.", "method": "Plane-wave PAW DFT in our DFT code, with a smooth cutoff centred on 570 eV, a Γ-centred 3×3 mesh, a dipole correction, and Gaussian smearing of 0.02 eV, extrapolated to zero. Slabs and gases were relaxed in r²SCAN+rVV10. RPBE, rev-vdW-DF2 and HSE06 are single points on the r²SCAN+rVV10 structures and lattice, and of those only rev-vdW-DF2 has dispersion. The cell keeps the untreated lattice, so a modified layer can be strained. Energies have no zero-point, thermal or spin–orbit terms, and none is a barrier. Each slab's energy had a search for lower electronic states, spin-polarised ones included (a lighter one in HSE06). Each gas is the lowest of a few shapes, in each functional's own lowest spin, which needn't be the measured ground state.", "starting_surface": "In₃₀P₃₀, over 147.0 Å². The slab was cut from the bulk crystal, with 5 atomic layers and a bare, relaxed back. The lowest 2 are held.", "search": "Basin hopping with short anneals, on the learned potentials PET-MAD-XS and PET-MAD-S (1.6), which have no spin, tried 20,154 structures, with the added atoms on the surface, in its bonds and beneath it. From the lowest, 200 more were tried on another learned potential. The lowest structures on like materials, at a neighbouring coverage (after a further search) and with other added elements were also tried here, first on a learned potential. The surface's own atoms could move, but none was added or lost. A structure didn't count if a molecule had come off (but for a hydride that hydrogen bonds hold), if two like added atoms had bonded, if one lay among the held atoms, or if it stood over 6 Å above the starting top. DFT calculated 20 of them and relaxed 4, with PET-MAD-S choosing the optimiser's steps. The lowest in this cell needn't be the real surface's form, nor one that it can reach.", "known_errors": "This kind's check against measurements passed for structures, and missed for energies and levels. In r²SCAN+rVV10, 25 bond lengths of adatoms on metals, Si and Ge were off by a mean 1.3% (0.03 Å), and the commonest site was right in all 30 layers, though for I on Ni(100) the lowest structure was a rebuilt one, and not the measured overlayer. It overbound H, O, Cl and I on metals by a mean 12% of the bond to the free atom (0.41 eV in 14 cases, against a mark of 8%), and by 28% in the four with a halogen. On those 14, rev-vdW-DF2 erred by 12% and RPBE by 5%. They take the lowest calculated coverage, which can be below the measured one. In r²SCAN+rVV10, eight changes of a work function, ionisation energy or electron affinity were off by a mean 38% (0.51 eV, against a mark of 25%), and 11 of 12 measured signs were right. The largest error was 87% (2.6 eV), for O on diamond, where the search found a rebuilt layer that the real surface needn't have. No binding energy was checked on a semiconductor. Against nine measured enthalpies of reactions among main-group gases, the bare electronic energies were off by a mean 2% (0.16 eV) in r²SCAN+rVV10, 8% in RPBE, 5% in rev-vdW-DF2 and 2% in HSE06. Against four of tungsten's fluorides, which also lack spin–orbit coupling, r²SCAN+rVV10 overbound by a mean 7% (0.9 eV). Removal energies haven't been checked against measurements, and aren't etch rates. They can jump by several eV between coverages, with how well the hole heals. Of about 1,600 whose remaining atoms another calculation also reached, a fifth were over 10% lower with the rest in its lowest known form. RPBE's removal energies can be far below the others'. In one test each on Si, TiN and HfO₂, relaxing the slabs in RPBE at its own volume raised them by 1, 5 and 19% (up to 0.65 eV), which closed under a fifth of that difference. A second search, twice as hard and from another seed, ended over 0.05 eV a cell above or below the first in 3 of 78 plain overlayers, and in 33 of 76 rebuilt layers. Those 33 differed by a median 3% of the mean reaction energy (0.04 eV), and four by over 10%. On the same structures and one k-point, VASP differed from our DFT code by a mean 0.7% in both 173 reaction energies (0.01 eV) and 100 removal energies (0.03 eV). Lower structures can still have been missed. A rebuilt layer's shift of levels depends on the structure that its search ended in, which all the methods share. In 76 such layers a second search moved it by a mean 22% (0.24 eV) in r²SCAN+rVV10, and by up to 2 eV, with a change of sign. It moved 78 plain overlayers' shifts by a mean 4%, and seven of those by 0.05 to 0.5 eV.", "lowest_structure_in_r²SCAN+rVV10": "Back bonds broken in the cell: 12. Added atoms that lie beneath a neighbour: 0. Atoms other than H, N, O, S and halogens that lie over 1.2 Å from the starting places that they best match: 6 In (up to 2.5 Å) and 6 P (up to 2.6 Å). With so many moved, another matching of the atoms could give far fewer broken and new bonds. New bonds among the surface's own atoms: 6 In–In.", "reaction_energies_eV (negative is downhill)": [{"reaction": "1/2 H₂(g) → H(surface)", "mean_from_the_starting_surface": {"r²SCAN+rVV10": 0.0, "RPBE": 0.08, "rev-vdW-DF2": 0.03, "HSE06": -0.01}, "methods_on_its_sign": "too near zero to tell", "mean_from_18_to_24_in_the_cell": {"r²SCAN+rVV10": 0.15, "RPBE": 0.12, "rev-vdW-DF2": 0.1, "HSE06": 0.1}}, {"reaction": "H(g) → H(surface)", "mean_from_the_starting_surface": {"r²SCAN+rVV10": -2.33, "RPBE": -2.21, "rev-vdW-DF2": -2.4, "HSE06": -2.27}, "methods_on_its_sign": "they agree"}], "taking_off_an_atom": {"about": "The energy to take one atom of the surface into the gas, alone or with ligands from within 5 Å. PET-MAD-S ranked up to 12 unlike atoms that have enough within that reach, mostly with only their own and the nearest others, and DFT relaxed what the easiest of those left behind. That had no further search, so each value is an upper bound on its reaction's energy in this cell. A lone atom was taken from a modified site. Bonds and moves are net changes, since a like atom can drop into the hole. Only these products were tried.", "from_this_surface": [{"leaves_as": "InH(g)", "its_unpaired_electrons_in_r²SCAN+rVV10": 0, "energy_eV": {"r²SCAN+rVV10": 2.76, "RPBE": 1.62, "rev-vdW-DF2": 2.27, "HSE06": 2.33}, "methods_on_the_sign": "they agree", "bonds_cut": {"In–P": 2, "In–In": 1}, "net_bonds_gained_by_the_rest": {"In–P": 1}, "its_ligands": "It had 1 of its 1 ligand already.", "atoms_tried": 1, "largest_move_of_the_rest_Å": 3.35}, {"leaves_as": "InH₃(g)", "its_unpaired_electrons_in_r²SCAN+rVV10": 0, "energy_eV": {"r²SCAN+rVV10": 3.25, "RPBE": 2.39, "rev-vdW-DF2": 2.99, "HSE06": 2.92}, "methods_on_the_sign": "they agree", "bonds_cut": {"P–H": 2, "In–P": 2, "In–In": 1}, "net_bonds_gained_by_the_rest": {"In–P": 2, "In–In": -1}, "its_ligands": "It had 1 of its 3 ligands, and took 2 from other atoms.", "atoms_tried": 1, "largest_move_of_the_rest_Å": 4.18}, {"leaves_as": "PH₃(g)", "its_unpaired_electrons_in_r²SCAN+rVV10": 0, "energy_eV": {"r²SCAN+rVV10": 1.43, "RPBE": 0.5, "rev-vdW-DF2": 1.05, "HSE06": 1.14}, "methods_on_the_sign": "they agree", "bonds_cut": {"In–P": 2, "In–H": 1}, "net_bonds_gained_by_the_rest": {"In–In": 1}, "its_ligands": "It had 2 of its 3 ligands, and took 1 from other atoms.", "atoms_tried": 3, "largest_move_of_the_rest_Å": 0.98}], "from_the_starting_surface": [{"leaves_as": "In(g)", "its_unpaired_electrons_in_r²SCAN+rVV10": 1, "energy_eV": {"r²SCAN+rVV10": 5.54, "RPBE": 4.17, "rev-vdW-DF2": 4.62, "HSE06": 5.3}, "methods_on_the_sign": "they agree", "bonds_cut": {"In–P": 3}, "net_bonds_gained_by_the_rest": {"P–P": 2, "In–P": -2}, "atoms_tried": 2, "largest_move_of_the_rest_Å": 1.55, "with_the_rest_in_its_lowest_known_form": {"about": "Another calculation reached a lower structure of the remaining atoms, by taking InO off the surface with added O (1 in the cell). Getting there from this one may take several hops, which weren't calculated.", "energy_eV": {"r²SCAN+rVV10": 5.02, "RPBE": 3.9, "rev-vdW-DF2": 4.41, "HSE06": 4.75}}}]}, "the_modified_layer": {"about": "All in r²SCAN+rVV10, as means over each group. For the surface's own atoms, two numbers are the values before and after the modification. Bonds are judged by distance. A back bond joins two of the starting surface's atoms, other than H and terminal groups, and counts as broken once it's 25% longer or another atom has gone into it. ICOHP (more negative for a stronger covalent bond, and not a bond energy) and the bond order ICOBI come from our DFT code's own, still provisional projection, and compare only between bonds of the same elements. Bader's charges are left out where their basins are in doubt. Löwdin's depend on the projection, and show only trends.", "added_atoms": [{"atoms": "18 H, bonded to 1 P", "height_over_those_Å": 0.84, "Bader_charge_e": -0.5, "Löwdin_charge_e": 0.05, "H–P": {"length_Å": 1.414, "ICOHP_eV": -6.59, "ICOBI": 0.96}}, {"atoms": "6 H, bonded to 1 In", "height_over_those_Å": 0.34, "Bader_charge_e": -0.37, "Löwdin_charge_e": -0.15, "H–In": {"length_Å": 1.746, "ICOHP_eV": -5.03, "ICOBI": 0.9}}], "lowest_and_highest_added_atom_over_the_starting_top_Å": [-1.25, 2.88], "mean_distance_to_the_nearest_like_added_atom_Å": {"H": 2.47}, "the_surface's_atoms": [{"atoms": "6 In, bonded to 1 H of the added atoms", "rise_Å": 0.86, "Bader_charge_e": [0.87, 0.69], "change_of_Löwdin_charge_e": -0.33, "back_bonds_an_atom": {"before": 3.0, "kept": 2.0, "broken": 1.0, "new": {"In": 1.0}}, "kept_back_bonds": {"to": "P", "length_Å": [2.509, 2.596], "ICOHP_eV": [-5.07, -4.06], "ICOBI": [0.967, 0.748]}}, {"atoms": "6 P, bonded to 1 H of the added atoms", "rise_Å": -0.11, "Bader_charge_e": [-0.96, -0.16], "change_of_Löwdin_charge_e": 0.18, "back_bonds_an_atom": {"before": 4.0, "kept": 3.0, "broken": 1.0}, "kept_back_bonds": {"to": "In", "length_Å": [2.555, 2.568], "ICOHP_eV": [-4.38, -4.37], "ICOBI": [0.759, 0.772]}}, {"atoms": "6 P, bonded to 2 H of the added atoms", "rise_Å": 1.48, "Bader_charge_e": [-0.83, 0.66], "change_of_Löwdin_charge_e": 0.39, "back_bonds_an_atom": {"before": 3.0, "kept": 2.0, "broken": 1.0}, "kept_back_bonds": {"to": "In", "length_Å": [2.509, 2.596], "ICOHP_eV": [-5.07, -4.06], "ICOBI": [0.967, 0.748]}}], "broken_back_bonds_in_the_cell": 12}, "levels_eV": {"about": "The edges are the highest filled and lowest empty levels on the mesh, from the vacuum over the top face. The whole slab's are often states of its untreated back, so the upper half's take only levels with a third or more of their weight above about the starting slab's middle, and can jump by 1 eV or more as a level crosses that share. They are a thin slab's, which may be surface states, and aren't the bulk's ionisation energy or electron affinity.", "edges": {"r²SCAN+rVV10": {"before": {"whole_slab": [-5.41, -4.01], "upper_half": [-5.41, -4.01]}, "after": {"whole_slab": [-4.27, -2.74], "upper_half": [-4.39, -2.28]}}, "HSE06": {"before": {"whole_slab": [-5.6, -3.83], "upper_half": [-5.6, -3.83]}, "after": {"whole_slab": [-4.52, -2.6], "upper_half": [-4.64, -2.13]}}}, "rise_of_the_vacuum_level_over_the_held_atoms'_potential": {"r²SCAN+rVV10": -1.21, "RPBE": -1.06, "rev-vdW-DF2": -1.08, "HSE06": -1.16}}, "other_structures": {"others_that_r²SCAN+rVV10_relaxed_to_within_0.01_to_0.2_eV_a_cell": 0}, "structure": {"about": "Relaxed in r²SCAN+rVV10, in Cartesian Å, and without its 36 deepest atoms.", "cell": [[12.486, 0.0, 0.0], [0.0, 11.772, 0.0], [0.0, 0.0, 28.0]], "added": ["H 8.32 2.07 13.66", "H 4.16 2.07 13.66", "H 0.00 2.06 13.66", "H 8.32 7.98 13.66", "H 4.16 7.97 13.66", "H 12.49 8.01 13.66", "H 0.00 3.68 12.23", "H 4.16 3.68 12.23", "H 8.32 3.68 12.23", "H 4.16 9.57 12.22", "H 8.32 9.58 12.22", "H 0.00 9.59 12.20", "H 10.41 5.56 11.34", "H 2.07 5.56 11.34", "H 6.25 5.55 11.33", "H 6.24 11.44 11.33", "H 10.40 11.44 11.33", "H 2.08 11.44 11.33", "H 4.16 10.97 9.53", "H 4.16 5.09 9.53", "H 8.32 10.97 9.53", "H 8.32 5.09 9.53", "H 0.00 10.97 9.53", "H 0.00 5.09 9.53"], "others": ["P 0.00 2.27 12.26", "P 4.16 2.27 12.26", "P 8.32 2.27 12.26", "P 4.16 8.16 12.26", "P 8.32 8.17 12.26", "P 0.00 8.18 12.25", "In 10.41 7.27 10.99", "In 2.08 7.27 10.99", "In 6.24 7.27 10.99", "In 6.24 1.38 10.99", "In 2.08 1.38 10.99", "In 10.40 1.38 10.99", "In 6.24 2.79 8.60", "In 2.08 2.79 8.60", "In 10.41 2.79 8.60", "In 10.41 8.67 8.60", "In 2.08 8.67 8.60", "In 6.24 8.67 8.60", "P 4.16 4.29 8.36", "P 8.32 4.29 8.36", "P 4.16 10.17 8.36", "P 8.32 10.17 8.36", "P 0.00 10.17 8.36", "P 0.00 4.29 8.36"]}, "beyond_DFT": {"method": "The RPA is exact exchange and the random-phase approximation's correlation on PBEsol's orbitals, in our DFT code, as single points without spin on the r²SCAN+rVV10 structures, and rSE adds renormalised single excitations. The slabs have one shifted k-point, or 2×2 where that needed a large correction, and 10 Å or more of vacuum, and the response a cutoff of 200 eV, with our DFT code's own corrections for the mesh and that cutoff. A 2×2 mesh moved three such energies by at most 2%, and six with large corrections by 1 to 22% (about 0.02 eV at most). 400 eV moved three on Si(100) by about 1%. These values haven't been checked against measurements.", "k_mesh": "1×1", "reaction": "1/2 H₂(g) → H(surface)", "mean_from_the_starting_surface_eV": {"RPA": 0.08, "RPA+rSE": 0.06}}, "run_times": ["r²SCAN+rVV10 relaxation of the starting surface in our DFT code, with other functionals' single points (60 atoms): 1,436 s on 16 vCPUs (AMD EPYC 9755).", "r²SCAN+rVV10 relaxations of a gas in our DFT code, with other functionals' single points, 6 runs (1 to 4 atoms): 29 to 690 s each on 8 vCPUs (AMD EPYC, Intel Xeon).", "relaxations with the treatment undone, on the learned potential PET-MAD-S (1.6): 39 s on 16 vCPUs (Intel Xeon).", "r²SCAN+rVV10 relaxations of the surfaces that products leave behind, in our DFT code, with other functionals' single points (59 atoms): 3,367 s on 16 vCPUs (AMD EPYC).", "HSE06 single points in our DFT code, from r²SCAN+rVV10's states (59 atoms): 3,872 s on 32 vCPUs (AMD EPYC 9755).", "basin hopping on the learned potentials PET-MAD-XS and PET-MAD-S (1.6), 3 runs (84 atoms): 1,920 to 2,945 s each on 16 vCPUs (AMD EPYC).", "random changes to structures, with no calculation: 7 s on 4 vCPUs (Intel Xeon).", "relaxations with a learned potential, and not DFT, 4 runs (84 atoms): 1 to 31 s each on one shared H100.", "r²SCAN+rVV10 relaxations of a coverage's candidates in our DFT code, with other functionals' single points (84 atoms): 4,241 s on 16 vCPUs (Intel Xeon).", "r²SCAN+rVV10 relaxations of the surfaces that products leave behind, in our DFT code, with other functionals' single points (80 atoms): 5,603 s on 32 vCPUs (Intel Xeon).", "HSE06 single points in our DFT code, from r²SCAN+rVV10's states (84 atoms): 142 s on one H100.", "a look for atoms to remove, on the learned potential PET-MAD-S (1.6): 54 s on 32 vCPUs (AMD EPYC 9755).", "the RPA on PBEsol's orbitals, in our DFT code, 3 runs (2 to 84 atoms): 11 to 60 s each on one H100."]}